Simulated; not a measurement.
{"formula": "NiCr2S4", "space_group": "C2/m", "property": "surface energy and band edges", "of": {"face": "(1 0 0)", "termination": "half a plane of Ni, with S at 1.34 Å beneath it as cut"}, "method": {"name": "r²SCAN on a slab, with HSE06 for the band edges that are marked so", "program": "dft", "known_error": "Magnets with a gap are untested, and on ten faces of other crystals ionisation energies were on average 0.8 eV too low in r²SCAN and 0.4 eV off in HSE06, and up to 1.7 and 1.1 too low."}, "notes": ["Those differ slightly, which adds to the error of any difference between the runs, and can by itself fail a check.", "The band edges given are the crystal's own.", "The surface stress is rough: in our test on one face of a metal, it went from 0.8 to 1.9 N/m with the mesh and the thickness.", "The moments are sizes, for each element's outermost atoms, however deep those lie. Each is within a sphere whose radius is about 0.4 of its atom's shortest bond, so a change in that bond at the face changes the value by that alone.", "The cut leaves half of one plane on each side, and a face that ends in a whole plane can have very different values.", "The cut breaks 14.8 Ni–S (2.37 to 2.45 Å) and 4.9 Ni–Cr (2.92 Å) bonds per nm², for the two new faces together.", "The slab's atoms weren't shaken in DFT, so any distortion that orders the orbitals at the face may have been missed. In our tests with a U on six faces whose ions have a choice of orbitals, shaking lowered two surface energies, by 12 and 23%.", "The slab is bare and stoichiometric. A learned potential (PET-OMat) chose its cut and starting positions, from which r²SCAN relaxed it, with its middle held. A reconstruction may have been missed.", "The remaining notes are on the crystal's structure and ground state.", "A real form can lie above another if it is made at high pressure or temperature. DFT can also misrank two forms, as r²SCAN puts rutile above anatase, and hcp Co above bcc.", "A non-collinear magnetic order, of which none was calculated, may be lower.", "r²SCAN's large moments can open a gap in a chalcogenide or pnictide of Fe, Co or Ni that is really a metal, as FeSe is, though a real gap may also be over twice as wide.", "r²SCAN can choose the wrong magnetic order, or give one to a crystal that really has none."], "caution": "Some of these results are doubtful; see the notes after them.", "structure": {"cell": {"a": 12.468, "b": 3.445, "c": 5.898, "beta": 116.99}, "sites": [["Ni", "2a", 0, 0, 0], ["Cr", "4i", 0.262, 0, 0.2818], ["S", "4i", 0.1208, 0, 0.4474], ["S", "4i", 0.3656, 0, 0.0214]], "relaxed_in": "r²SCAN", "starting_structure": "a measured one from the Crystallography Open Database", "slab": {"atoms": 84, "thickness_A": 16.7, "surface_cell": {"a": 6.89, "b": 11.8, "gamma": 90.0}}}, "values": {"surface_energy_J_per_m2": 0.86, "ionisation_energy_eV": 5.77, "electron_affinity_eV": 5.33, "ionisation_energy_hse06_eV": 6.33, "electron_affinity_hse06_eV": 4.75, "work_function_eV": 5.79, "gap_at_face_eV": 0.0, "tensile_surface_stress_averaged_over_directions_N_per_m": 0.6, "outer_atoms_move_out_from_slab_middle_A": {"Ni": -0.7}, "moment_within_spheres_of_topmost_atoms_μB": {"Ni": 0.33, "Cr": 2.58}, "their_moment_within_spheres_in_the_crystal_μB": {"Ni": 1.31, "Cr": 2.62}}, "ground_state": {"method": "r²SCAN", "program": "dft", "energy_above_hull_meV_per_atom": 10, "magnetic_order": "antiferromagnetic", "kind_of_order_is_decided_in_this_method": false}, "notes_on_the_results": {"notes": ["Relaxing doubles the face's cell.", "The slab was started in the crystal's magnetic order, and no other was tried, but the spins of some Ni atoms near a face turned over.", "The slab has no gap. That may be because its faces have states of their own, but also because its d or f electrons have filled other orbitals than in the crystal, so all its values are doubtful.", "HSE06 was run on a mesh that is coarse for a slab with no gap, so its band edges are less sure.", "The remaining notes are on the crystal's structure and ground state.", "The crystal lies 10 meV per atom above another structure of this formula, one from our own calculations in space group I4_1md.", "The magnetic order is undecided, since the lowest states are too close to rank with confidence."]}, "run_times": {"this_property": ["The learned potential PET-OMat, first guess at the structure, which DFT may not use (14 atoms): 11 s on 4 vCPUs (AMD EPYC).", "The learned potential PET-OMat, screening and relaxations of candidate slabs, 4 runs: from 79 s (at most 96 atoms, 1 face) to 5.1 min (at most 96 atoms, 13 faces) on 16 vCPUs, summing to 10 min.", "r²SCAN relaxation in a fixed cell, 7 runs (spin-polarised, cell with vacuum): from 21 s (28 atoms, 14 k-points, 5 steps) to 9.3 min (84 atoms, 24 k-points, 7 steps) on 16 vCPUs (AMD EPYC), summing to 27 min.", "r²SCAN single point, 10 runs (spin-polarised): from 14 s (28 atoms, 10 k-points, cell with vacuum) to 4.0 min (56 atoms, 40 k-points, cell with vacuum) on 16 vCPUs (AMD EPYC), summing to 15 min.", "r²SCAN single point, 2 runs (spin-polarised, cell with vacuum): 5.0 min (84 atoms, 40 k-points) and 10 min (126 atoms, 32 k-points) on 32 vCPUs.", "r²SCAN single point with band energies, 2 runs (spin-polarised): 8 s (14 atoms, 135 k-points, bands at 1 k-point) and 47 s (42 atoms, 27 k-points, bands at 23 k-points, cell with vacuum) on 16 vCPUs (AMD EPYC).", "r²SCAN single point with band energies (14 atoms, 36 k-points, bands at 1 k-point, spin-polarised): 13 s on 4 vCPUs (AMD EPYC).", "HSE06 single point with band energies (14 atoms, 36 k-points, bands at 3 k-points, spin-polarised): 39 s on 16 vCPUs (AMD EPYC).", "HSE06 single point, with its SCF unconverged (28 atoms, 10 k-points, spin-polarised, cell with vacuum): 3.2 min on 16 vCPUs (AMD EPYC).", "HSE06 single point, with its SCF unconverged, 2 runs (84 atoms, 6 k-points, spin-polarised, cell with vacuum): 27 min to 1.8 h each on 32 vCPUs.", "HSE06 single point (28 atoms, 10 k-points, spin-polarised, cell with vacuum): 27 min on 16 vCPUs (AMD EPYC).", "HSE06 single point (56 atoms, 6 k-points, spin-polarised, cell with vacuum): 1.9 h on 32 vCPUs (AMD EPYC).", "r²SCAN relaxation in a fixed cell, with its SCF unconverged (56 atoms, 8 k-points, spin-polarised, cell with vacuum): 18 min on 16 vCPUs (AMD EPYC).", "r²SCAN relaxation in a fixed cell (56 atoms, 8 k-points, spin-polarised, cell with vacuum, 8 steps): 70 min on 32 vCPUs (AMD EPYC).", "Together these used 204 vCPU-hours.", "These runs were for 3 cuts of its faces together."]}}